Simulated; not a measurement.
{"formula": "K3TaS4", "space_group": "Pnma", "property": "lattice thermal conductivity", "of": {"temperature_K": 600}, "method": {"name": "the phonons' Boltzmann equation with three-phonon, four-phonon and isotope scattering, and wave-like tunnelling between branches, on forces from r²SCAN+rVV10", "program": "The DFT code, phono3py 4.13 and FourPhonon 1.3, with our own scripts for the force constants", "known_error": "In our tests near 300 K, some in PBEsol, crystals that were too anharmonic for this method or had imaginary modes came out at 0.3 to 4 times the measured value."}, "notes": ["An element's sites are numbered in the order in which the structure lists them.", "Wavevectors q are in the reciprocal axes of the conventional cell.", "The values leave out spin–orbit coupling.", "The remaining notes are on the crystal's structure and ground state.", "The gap in r²SCAN+rVV10 is typically 20 to 30% too narrow, by our tests."], "caution": "Some of these results are doubtful; see the notes after them.", "values": {"conductivity_W_per_m_K": null}, "structure": {"cell": {"a": 9.238, "b": 10.625, "c": 9.344}, "sites": [["K", "4c", 0.1347, 0.25, 0.0825], ["K", "8d", 0.0563, 0.5441, 0.2885], ["Ta", "4c", 0.2135, 0.25, 0.5139], ["S", "4c", 0.1917, 0.25, 0.7557], ["S", "4c", 0.4882, 0.25, 0.085], ["S", "8d", 0.1665, 0.5732, 0.9475]], "relaxed_in": "r²SCAN+rVV10", "starting_structure": "a measured one from the Crystallography Open Database"}, "ground_state": {"method": "r²SCAN+rVV10", "program": "dft", "energy_above_hull_meV_per_atom": 0, "magnetic_order": "none"}, "notes_on_the_results": {"notes": ["The conductivity isn't settled, since at 600 K the calculated widths of its phonons are on average 20.0% of their frequencies, counting none as over 100%, and we trust this perturbation theory only up to 8%. Without four-phonon scattering, whose calculated rates are unsure once they are so high, the mean width would be 10.0%. The fitted force constants give no imaginary phonon.", "The solution itself came to 0.28 W/(m K), as a mean over directions. That and the figures below may be far off, and count as no values. In our tests, crystals that were too anharmonic mostly came out at 0.4 to 0.9 times their measured conductivities, but CuI at 4 times. The force constants were fitted to the forces in 46 randomly displaced supercells, with Born charges found by perturbation theory with r²SCAN.", "By direction, the solution came to 0.28 W/(m K) along a, 0.29 along b and 0.25 along c.", "The heat capacity is 1.42 MJ/(m³ K). In displacements as large as classical thermal motion's, the cubic forces are 26% of the harmonic ones. The strongest bonds set that figure, which says little of a loosely held atom. Over all the modes, most of which carry little heat, the phonons' widths are on average 20.0% of their frequencies, and would be 10.0% without four-phonon scattering. Four-phonon collisions make 40% of the scattering of those that carry the heat.", "Half of the heat is carried by phonons below 28 cm⁻¹, and nine tenths below 124, in a spectrum that reaches 454 and whose widest gap runs from 201 to 416. Half is carried by free paths of over 1.4 nm, in modes that hold 0.70% of the heat capacity. Half is carried by phonons that are faster than 1.6 km/s, and half by those that live longer than 0.95 ps. These medians follow whichever modes still carry the heat, so more scattering can raise them.", "By frequency, in steps of 20 cm⁻¹ from zero, the shares of the heat are 30, 31, 15, 7, 3, 3, 3, 1, 1 and 1%, with 5% above 200. By branch, counted from the lowest at each wavevector, the first 6 carry 12, 20, 25, 4, 4 and 3%, and the other 90 together 33%.", "These are the 8 modes with the largest shares of the heat on this mesh of 175 wavevectors, each with its number of equivalent wavevectors, its frequency, speed and lifetime, and their joint share: branch 2 at q = (0, 0, 1/5), ×2, 13 cm⁻¹, 1.7 km/s, 11 ps, 5.5%; branch 3 at q = (1/7, 0, 1/5), ×4, 28 cm⁻¹, 2.9 km/s, 2.1 ps, 4.9%; branch 3 at q = (1/7, 0, 0), ×2, 19 cm⁻¹, 3.6 km/s, 2.7 ps, 4.1%; branch 3 at q = (0, 0, 1/5), ×2, 23 cm⁻¹, 2.9 km/s, 2.4 ps, 3.7%; branch 2 at q = (1/7, 0, 1/5), ×4, 18 cm⁻¹, 1.9 km/s, 3.0 ps, 3.1%; branch 3 at q = (1/7, 1/5, 0), ×4, 27 cm⁻¹, 3.0 km/s, 1.2 ps, 2.6%; branch 3 at q = (0, 1/5, 0), ×2, 19 cm⁻¹, 3.0 km/s, 1.9 ps, 2.5%; branch 2 at q = (1/7, 0, 0), ×2, 9 cm⁻¹, 1.8 km/s, 5.1 ps, 1.8%. The modes nearest Γ also stand for the longer waves that the mesh misses, so their shares, and those of the lowest frequencies, depend on the mesh. The four-phonon rates are sampled at random, so the lifetime and share of a mode that is scattered mostly that way can be far off.", "It would be 27% higher without four-phonon scattering, the same with one isotope of each element, and the same by relaxation times. Tunnelling between modes gives 77% of it, or 0.21 W/(m K), which is left out of the shares of the heat above. Our own correction for the longest sound waves, which phono3py's mesh samples poorly, gives 4% of the conductivity. In grains of 100 nm, whose walls scatter every phonon, it is 0.27 W/(m K), or 96% as much. That includes 0.21 W/(m K) of tunnelling, which was calculated again with the walls' scattering added to the modes' widths. Of the heat in those grains, tunnelling aside, half is carried below 31 cm⁻¹ and nine tenths below 126, and the lowest three branches carry 56%. With tunnelling, the conductivity within such a grain is 0.28 W/(m K) along a, 0.29 along b and 0.25 along c. Tunnelling isn't calculated again for the mean values without four-phonon scattering and with one isotope of each element, but is held at 0.21 W/(m K).", "By the fitted force constants, the lowest optical mode at Γ is 33 cm⁻¹, moving the atoms mostly along b, with 53% of its kinetic energy on K (42% on K1 and 11% on K2), 24% on S (24% on S3) and 23% on Ta; and the lowest mode of the waves that double the cell, at q = (1/2, 0, 1/2), is 22 cm⁻¹, moving the atoms mostly along b, with 39% of its kinetic energy on K (26% on K1 and 13% on K2), 33% on S (27% on S3) and 28% on Ta. Under 40 cm⁻¹ the fit can be off by tens of cm⁻¹, and can hide a weak instability. A mode can be low because its atoms are heavy, so these shares needn't show which atom is held most loosely.", "At 600 K its phonons are strongly damped. Heat then also shifts their frequencies, which is left out, and can change the value by a third or more.", "A separate calculation of its harmonic spectrum, by frozen waves, found no imaginary mode at its own wavevectors."]}, "run_times": {"this_property": ["Drawing of randomly displaced supercells: 2 s on 4 vCPUs (AMD EPYC).", "r²SCAN+rVV10 single point, 50 runs: from 18 s (96 atoms, 4 k-points) to 4.2 min (160 atoms, 2×2×2 k-mesh) on 16 vCPUs, summing to 39 min.", "r²SCAN DFPT permittivity and Born charges with their ground state (32 atoms, 3×3×3 k-mesh, further k-points of its own for the field's response): 41 s on 16 vCPUs (Intel Xeon).", "phono3py and FourPhonon, phonon Boltzmann transport with three-phonon scattering and randomly sampled four-phonon processes, after a fit of force constants to given forces (32 atoms, 175 three-phonon q-points): 7.3 min on 16 vCPUs (AMD EPYC).", "Together these used 13 vCPU-hours."]}}